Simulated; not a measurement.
{"formula": "Co2HfSn", "space_group": "Fm-3m", "property": "orbital make-up of the electronic states", "method": {"name": "r²SCAN, with Löwdin's projections of the states", "program": "our DFT code", "known_error": "In our tests on 61 crystals, our DFT code and VASP agreed within 0.05 eV on a centre and 1 point on a share nine times in ten, but another choice of orbitals often changes a share by 10 to 60% of itself, and typically moves a centre by 0.1 eV, or by 0.3 for an early metal's d and 0.7 for a metal's p."}, "notes": ["Our DFT code projects the states on free atoms' orbitals, made orthogonal by Löwdin's method, and our own script averages over energy, so counts and shares are approximate.", "A shell's centre is the mean energy of the middle 80% of its filled states, over all its element's atoms, and its marks are the means around their 10% and 90% points. Its count includes its share of the bonds, so a formally empty shell has one too.", "Energies are from the Fermi level, and states are counted down to −12 eV, or −17 for Hf 5d, Sn 5s and Sn 5p. A shell may have gaps between its marks, so its centre is a mean and needn't be a level. Weight in a distant band can pull a mark far out, and the centre too.", "Densities of states are of both spins, and are converged to about 5%, except beside narrow peaks and in dips. Those at the Fermi level are averaged over about 0.1 eV, so beside a steep edge they take in its tail.", "The rest of the states lies in shells that aren't named, such as most elements' outer s, or in no orbital, as between the atoms. Most metals' empty p shells aren't projected on, so their neighbours' counts and shares take in part of that weight.", "These states are calculated without spin–orbit coupling, which would split Hf 5d and Sn 5p.", "The remaining notes are on the crystal's structure and ground state.", "r²SCAN can give a metal moments that are too large, or that the real one lacks, and can choose the wrong order."], "values": {"filled_shells": {"Co 3d": {"electrons_per_atom": 7.9, "centre_eV": -2.03, "lower_mark_eV": -3.6, "upper_mark_eV": -0.8}, "Hf 5d": {"electrons_per_atom": 3.3, "centre_eV": -2.8, "lower_mark_eV": -6.4, "upper_mark_eV": -0.9}, "Sn 5s": {"electrons_per_atom": 1.2, "centre_eV": -8.84, "lower_mark_eV": -10.1, "upper_mark_eV": -5.2}, "Sn 5p": {"electrons_per_atom": 3.1, "centre_eV": -3.99, "lower_mark_eV": -6.0, "upper_mark_eV": -1.3}}, "states_at_the_fermi_level_per_eV_per_atom": 0.18, "mean_states_per_eV_per_atom_in_ranges_from_the_fermi_level": {"−1.5 to 0 eV": 1.04, "−0.3 to 0 eV": 0.23, "0 to 0.3 eV": 0.14, "0 to 1.5 eV": 0.41}, "shares_at_the_fermi_level_percent": {"Hf 5d": 40, "Co 3d": 37, "Sn 5p": 13, "Sn 5s": 1, "the rest": 9}, "states_at_the_fermi_level_per_eV_per_atom_of_its_element": {"Co 3d": 0.13, "Hf 5d": 0.29, "Sn 5s": 0.006, "Sn 5p": 0.096}}, "structure": {"cell": {"a": 6.221}, "sites": [["Co", "8c", 0.25, 0.25, 0.25], ["Hf", "4a", 0, 0, 0], ["Sn", "4b", 0.5, 0.5, 0.5]], "relaxed_in": "r²SCAN", "starting_structure": "a measured one from the Crystallography Open Database"}, "ground_state": {"method": "r²SCAN", "program": "our DFT code", "energy_above_hull_meV_per_atom": 0, "magnetic_order": "ferromagnetic"}, "notes_on_the_results": {"notes": ["Within 1.5 eV of the Fermi level the density of states, per eV and atom and averaged over about 0.1 eV, is highest (1.90) at −1.10 eV. It stays above half of that from −2.53 to −0.58 eV. Within 1.5 eV of the Fermi level it is lowest (0.099) at +0.55 eV."]}, "run_times": {"this_property": ["Our DFT code, r²SCAN single point with density of states (4 atoms, 10×10×10 k-mesh, 18×18×18 k-mesh for the density of states, spin-polarised): 27 s on 4 vCPUs (AMD EPYC)."]}}